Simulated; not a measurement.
{"formula": "Cs3LaF7", "space_group": "Cm", "property": "effective masses", "method": {"name": "r²SCAN without spin–orbit coupling or phonons, as the bare bands' conductivity masses, averaged over each edge's carriers at 300 K", "program": "The DFT code and BoltzTraP2 26.3.1"}, "notes": ["A carrier's mass is the harmonic mean over directions.", "The distance to the next band is the least at one k-point, among the states within 0.1 eV of the edge.", "A density-of-states mass is that of one band with both spins which would hold as many carriers.", "The moments are held in their order, which a real crystal may have lost at 300 K. Another order, even of nearly the same energy, can halve or double a heavy mass.", "Values are capped at 50 mₑ. A heavier mass is only rough, and the interpolation's noise can make it far too light.", "Coordinates of k are in the reciprocal axes of the conventional cell.", "The remaining notes are on the crystal's structure and ground state.", "Where the moments lie on non-metals, the gap in r²SCAN can be far narrower than a hybrid functional's.", "r²SCAN can choose the wrong magnetic order, or give one to a crystal that really has none."], "caution": "Some of these results are doubtful; see the notes after them.", "structure": {"cell": {"a": 9.859, "b": 9.025, "c": 7.627, "beta": 125.84}, "sites": [["Cs", "2a", 0, 0, 0], ["Cs", "4b", -0.014, 0.2749, 0.4499], ["La", "2a", 0.4816, 0, 0.9439], ["F", "2a", 0.2421, 0, 0.5582], ["F", "2a", 0.326, 0, 0.084], ["F", "2a", 0.6406, 0, 0.8092], ["F", "4b", 0.1327, 0.313, 0.191], ["F", "4b", 0.3527, 0.2256, 0.7237]], "relaxed_in": "r²SCAN", "starting_structure": "a calculated one from the Alexandria database"}, "values": {"electron_mass_mₑ": "over 50", "electron_masses_by_direction_mₑ": {"along b": "over 50", "at 5° from the normal to the ab plane": "over 50", "at 5° from a": "over 50"}, "electron_density_of_states_mass_mₑ": 21, "effective_density_of_conduction_states_at_300_K_per_cm3": 2.4e+21, "conduction_bottom_at": "near k = (0.94, 0.38, −0.47)", "distance_to_the_next_conduction_band_of_its_spin_eV": "over 5", "distance_to_the_conduction_bottom_of_the_other_spin_eV": "over 5", "hole_mass_mₑ": 3.8, "hole_masses_by_direction_mₑ": {"along a": 1.4, "normal to the ab plane": 21, "along b": 29}, "hole_density_of_states_mass_mₑ": 5.5, "effective_density_of_valence_states_at_300_K_per_cm3": 3.2e+20, "valence_top_at": "Γ", "distance_to_the_next_valence_band_of_its_spin_eV": 0.05, "distance_to_the_valence_top_of_the_other_spin_eV": 0.01}, "ground_state": {"method": "r²SCAN", "program": "dft", "energy_above_hull_meV_per_atom": 72, "magnetic_order": "ferromagnetic", "kind_of_order_is_decided_in_this_method": false}, "notes_on_the_results": {"notes": ["Electrons, whose edge lies at a point near k = (0.94, 0.38, −0.47): 54 mₑ along b, 230 at 5° from the normal to the ab plane and 17000 at 5° from a, with a harmonic mean of 130. Their density-of-states mass, that of one band with both spins which would hold as many carriers as all their valleys do, is 20.9 mₑ. At the edge's own wavevector, the next band of its spin lies 6.78 eV higher. Among the states within 0.1 eV of the edge, that vertical distance falls to about 5.71 eV. The other spin's edge lies about 5.71 eV higher.", "HSE06 puts the conduction bottom near k = (0.99, 0.25, −0.52), so the electrons' masses may differ from these.", "HSE06 puts the valence top near k = (0.99, 0.25, −0.52), so the holes' masses may differ from these.", "The gap of these bands, 0.73 eV, is well under HSE06's, 1.76, so their edges may be other states than the real ones, or have other shapes.", "The remaining notes are on the crystal's structure and ground state.", "The crystal's relaxation moved far from the starting structure.", "The magnetic order is undecided, since the lowest states are too close to rank with confidence."], "on_the_method": {"known_error": "We have no test on magnets or on bands as narrow as its electrons' and holes', whose masses depend strongly on the functional, and whose real carriers often hop as small polarons."}}, "run_times": {"this_property": ["r²SCAN single point with band energies, 6 runs (11 atoms, 144 k-points, spin-polarised): from 26 s (bands at 1 k-point) to 98 s (bands at 266 k-points) on 16 vCPUs (Intel Xeon), summing to 6.8 min.", "BoltzTraP2, band interpolation and Boltzmann transport (11 atoms, 15 bands, 582 irreducible k-points): 9 s on 4 vCPUs (AMD EPYC).", "Together these used 1.8 vCPU-hours."]}}